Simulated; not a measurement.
{"formula": "BaSn2Bi", "space_group": "Cm", "property": "band gap", "method": {"name": "HSE06, without phonons or spin–orbit coupling, but for the values that name the coupling", "program": "dft", "known_error": "In our tests HSE06 closed several narrow gaps, of up to 0.3 eV, and an optical one of 0.75 eV. A zero can also be false where the real crystal has a lower symmetry."}, "values": {"band_gap_eV": 0.0, "band_gap_with_spin_orbit_eV": 0.0}, "structure": {"cell": {"a": 12.665, "b": 7.304, "c": 11.951, "beta": 110.19}, "sites": [["Ba", "2a", 0, 0, 0], ["Ba", "2a", 0.1514, 0, 0.4636], ["Ba", "2a", 0.4155, 0, 0.2541], ["Ba", "2a", 0.572, 0, 0.7229], ["Sn", "2a", 0.6924, 0, 0.4942], ["Sn", "2a", 0.8811, 0, 0.2402], ["Sn", "4b", 0.1757, 0.296, 0.2406], ["Sn", "4b", 0.3182, 0.2161, 0.7429], ["Sn", "4b", 0.3933, 0.2964, 0.491], ["Bi", "2a", 0.0924, 0, 0.7355], ["Bi", "2a", 0.4906, 0, 0.988], ["Bi", "4b", 0.2472, 0.2548, 0.992]], "relaxed_in": "r²SCAN+rVV10", "starting_structure": "a calculated one from the Materials Project"}, "ground_state": {"method": "r²SCAN+rVV10", "program": "dft", "energy_above_hull_meV_per_atom": 33, "band_gap_eV": 0.0, "band_gap_with_spin_orbit_eV": 0.0, "magnetic_order": "none"}, "notes_on_the_results": {"notes": ["When HSE06 is made self-consistent with spin–orbit coupling, there is still no gap."]}, "run_times": {"this_property": ["HSE06 single point with band energies (16 atoms, 30 k-points, bands at 9 k-points): 8.0 min on 32 vCPUs (Intel Xeon).", "r²SCAN+SOC single point with band energies (16 atoms, 64 k-points, with a search for the band edges over many further k-points): 3.4 min on 16 vCPUs (Intel Xeon).", "HSE06+SOC single point with band energies (16 atoms, 30 k-points, bands at 4 k-points): 4.1 h on 8 vCPUs (AMD EPYC).", "r²SCAN single point (16 atoms, 24 k-points): 19 s on 4 vCPUs (Intel Xeon 6975P-C).", "r²SCAN single point (16 atoms, 192 k-points): 24 s on 16 vCPUs (AMD EPYC).", "r²SCAN single point with band energies (16 atoms, 98 k-points, bands at 149 k-points): 52 s on 16 vCPUs (AMD EPYC).", "Together these used 38 vCPU-hours."]}}